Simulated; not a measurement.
{"material": "amorphous SiO₂ on InGaSb₂", "family": "amorphous insulators on silicon, germanium and other cubic channels", "design": {"channel": "InGaSb2", "host": "Si", "guest": null, "share": 0.2, "nitrogen": 0}, "what": "one periodic stack of amorphous SiO₂ and InGaSb₂(001), with two interfaces", "formula": "Ga24In24O138Sb40Si63", "method": "A stack is periodic, with two abrupt interfaces on InGaSb₂(001), and has no native oxide, interlayer, hydrogen or fixed charge. Both of the channel's faces end in Ga and In. The insulator has just enough extra anions to take the electrons of the faces' cut bonds. The channel is an unstrained, ordered cell of eight atoms, and not a random alloy. The insulator was melted and quenched between the faces by the learned potential PET-MAD, with every mass set to 25 u, under restraints that keep the channel whole, its back bonds free of anions, the anions apart and the film unpolarised. Then r²SCAN relaxed it for up to about eight steps at one k-point, with the channel's inner planes held, and lined up the two sides by the potentials at their atoms. The insulator's edges are medians over 6 cells of the glass alone, which PET-MAD quenched and r²SCAN relaxed. They are from PBE0 with 1/ε∞ of exact exchange, in one snapshot of PET-MAD's zero-point and 300 K vibrations. The channel's edges are HSE06's at r²SCAN's lattice, with the valence edge raised as spin–orbit coupling raises r²SCAN's. The code is our DFT code, but for the channel's lattice and spin–orbit shift and the glass's ε∞, which are VASP's.", "check_against_measurements": {"summary": "This method failed its check, against internal photoemission from one group on 12 channels and photoemission from seven groups on silicon. Between channels, a change in the insulator's conduction edge over the channel's valence edge was 0.68 eV off (root mean square), where 0.5 was allowed and predicting no change gives 0.70. A change of insulator was 0.69 eV off for electrons, against 0.64, and 0.87 for holes, against 0.92. Without silica, both were about twice as far off as predicting no change. Against internal photoemission, the conduction edges of insulators other than silica lay 0.5 eV too low on silicon, on average, and 0.5 eV too high on germanium. Barriers for holes were 0.7 eV too high on average, and Al₂O₃'s and HfO₂'s on silicon 0.9 to 2.3 eV too high. Nine of the alloy channels weren't compared, SiGe among them. The channel's gap, which the barrier for electrons subtracts, is unchecked, as are the density, the permittivity and the bonds.", "properties": {}}, "caveats": ["The potential feels no long-range field, and it sets where the ions near the interface end up, and so the interface's dipole. Melting eight pairs again in r²SCAN moved their mean barriers by up to 0.7 eV, and the standard errors leave that out.", "A stack has a gap if r²SCAN gives it over 0.3 eV at its one k-point. The others are averaged in, and the mean is unsound if they are the majority.", "By our own rule, a cell is partly crystallised if its cations' strongest Bragg peak is over half a perfect crystal's. Glassy ones have 0.15 to 0.4 of it, and some lie between.", "The hybrid's gaps of these glasses can miss those of real films by about 2 eV either way. Silica's is 9.9 eV against a measured 8.9 (Afanas'ev and Stesmans, 2000)."], "caution": "Some of these results are doubtful; see the notes after them.", "this_stack": {"electron_barrier_ev": 3.75, "hole_barrier_ev": 5.96, "r2scan_gap_at_one_k_point_ev": 0.977}, "mean_of_all_stacks": {"electron_barrier_ev": 4.478, "hole_barrier_ev": 5.232, "percent_with_a_gap": 80.0}, "partly_crystallised": false, "strongest_bragg_peak_of_the_cations": 0.183, "mean_atom_of_the_channel_faces": {"bonds_to_insulator_anions": 2.188, "bonds_to_insulator_cations": 0.188, "bonds_along_the_face": 0.0, "share_with_under_four_bonds": 0.062}, "largest_force_left_ev_angstrom": 0.115, "quench_ps": 13.8, "structure_from_learned_potential": {"lattice_angstrom": [[12.697, 0.0, 0.0], [0.0, 12.697, 0.0], [0.0, 0.0, 34.638]], "sites_fractional": [["Ga", 0.0133, 0.9944, 0.4634], ["In", 0.2207, 0.2948, 0.4766], ["Ga", 0.0086, 0.5074, 0.4518], ["In", 0.262, 0.7904, 0.4611], ["Ga", 0.4356, 0.0108, 0.4589], ["In", 0.7997, 0.3084, 0.4603], ["Ga", 0.5246, 0.5227, 0.4532], ["In", 0.7079, 0.7369, 0.4586], ["Sb", 0.1192, 0.3725, 0.41], ["Sb", 0.3678, 0.1615, 0.4137], ["Sb", 0.1175, 0.881, 0.4103], ["Sb", 0.3863, 0.6404, 0.413], ["Sb", 0.6367, 0.3861, 0.4109], ["Sb", 0.8915, 0.1314, 0.4193], ["Sb", 0.5938, 0.8806, 0.4131], ["Sb", 0.8817, 0.6392, 0.4136], ["Ga", 0.999, 0.2439, 0.3671], ["In", 0.2597, 0.0117, 0.3677], ["Ga", 0.001, 0.7516, 0.3663], ["In", 0.2566, 0.5063, 0.368], ["Ga", 0.5066, 0.2516, 0.3674], ["In", 0.7494, 0.0008, 0.3715], ["Ga", 0.503, 0.7514, 0.3647], ["In", 0.7626, 0.5119, 0.365], ["Sb", 0.1164, 0.125, 0.3208], ["Sb", 0.3836, 0.375, 0.3208], ["Sb", 0.1164, 0.625, 0.3208], ["Sb", 0.3836, 0.875, 0.3208], ["Sb", 0.6164, 0.125, 0.3208], ["Sb", 0.8836, 0.375, 0.3208], ["Sb", 0.6164, 0.625, 0.3208], ["Sb", 0.8836, 0.875, 0.3208], ["Ga", 0.0, 0.0, 0.2749], ["In", 0.25, 0.25, 0.2749], ["Ga", 0.0, 0.5, 0.2749], ["In", 0.25, 0.75, 0.2749], ["Ga", 0.5, 0.0, 0.2749], ["In", 0.75, 0.25, 0.2749], ["Ga", 0.5, 0.5, 0.2749], ["In", 0.75, 0.75, 0.2749], ["Sb", 0.1164, 0.375, 0.2291], ["Sb", 0.3836, 0.125, 0.2291], ["Sb", 0.1164, 0.875, 0.2291], ["Sb", 0.3836, 0.625, 0.2291], ["Sb", 0.6164, 0.375, 0.2291], ["Sb", 0.8836, 0.125, 0.2291], ["Sb", 0.6164, 0.875, 0.2291], ["Sb", 0.8836, 0.625, 0.2291], ["Ga", 0.0, 0.25, 0.1833], ["In", 0.25, 0.0, 0.1833], ["Ga", 0.0, 0.75, 0.1833], ["In", 0.25, 0.5, 0.1833], ["Ga", 0.5, 0.25, 0.1833], ["In", 0.75, 0.0, 0.1833], ["Ga", 0.5, 0.75, 0.1833], ["In", 0.75, 0.5, 0.1833], ["Sb", 0.1164, 0.125, 0.1375], ["Sb", 0.3836, 0.375, 0.1375], ["Sb", 0.1164, 0.625, 0.1375], ["Sb", 0.3836, 0.875, 0.1375], ["Sb", 0.6164, 0.125, 0.1375], ["Sb", 0.8836, 0.375, 0.1375], ["Sb", 0.6164, 0.625, 0.1375], ["Sb", 0.8836, 0.875, 0.1375], ["Ga", 0.021, 0.9815, 0.0939], ["In", 0.2521, 0.2508, 0.0898], ["Ga", 0.0102, 0.4897, 0.0921], ["In", 0.2573, 0.7466, 0.0912], ["Ga", 0.4938, 0.0039, 0.0923], ["In", 0.7383, 0.2654, 0.0947], ["Ga", 0.4953, 0.5026, 0.0923], ["In", 0.7496, 0.7523, 0.0929], ["Sb", 0.1039, 0.3559, 0.0431], ["Sb", 0.3851, 0.1215, 0.0421], ["Sb", 0.1245, 0.8586, 0.0436], ["Sb", 0.371, 0.6093, 0.042], ["Sb", 0.6263, 0.3995, 0.0478], ["Sb", 0.8726, 0.1109, 0.0655], ["Sb", 0.6137, 0.8783, 0.0485], ["Sb", 0.8906, 0.6253, 0.0512], ["Ga", 0.9969, 0.1604, 0.0113], ["In", 0.2651, 0.973, 0.9939], ["Ga", 0.9775, 0.7045, 0.9882], ["In", 0.2035, 0.4971, 0.9925], ["Ga", 0.5367, 0.2415, 0.0124], ["In", 0.7518, 0.0113, 0.0098], ["Ga", 0.5214, 0.7263, 0.0101], ["In", 0.7549, 0.5379, 0.9971], ["Si", 0.8443, 0.1244, 0.6615], ["O", 0.7032, 0.2104, 0.5834], ["O", 0.7593, 0.65, 0.6745], ["O", 0.0683, 0.7292, 0.8595], ["O", 0.2924, 0.4079, 0.8028], ["Si", 0.1452, 0.9695, 0.805], ["Si", 0.6488, 0.2178, 0.6245], ["O", 0.7359, 0.3596, 0.8077], ["O", 0.6365, 0.6366, 0.5607], ["O", 0.4216, 0.1068, 0.9348], ["Si", 0.9483, 0.2407, 0.7331], ["O", 0.8753, 0.0196, 0.8202], ["O", 0.4549, 0.8759, 0.7386], ["O", 0.4444, 0.5729, 0.5388], ["O", 0.3952, 0.2272, 0.6778], ["O", 0.4913, 0.4213, 0.4893], ["O", 0.1506, 0.6526, 0.7956], ["Si", 0.0858, 0.1285, 0.9345], ["Si", 0.71, 0.7392, 0.7896], ["O", 0.9839, 0.8922, 0.7004], ["Si", 0.3163, 0.0126, 0.5915], ["O", 0.6341, 0.1185, 0.9222], ["O", 0.773, 0.2643, 0.9458], ["Si", 0.3285, 0.4027, 0.9145], ["O", 0.3592, 0.5645, 0.686], ["Si", 0.6605, 0.208, 0.9542], ["Si", 0.1689, 0.1605, 0.8583], ["O", 0.5465, 0.5859, 0.9185], ["O", 0.1155, 0.4662, 0.8331], ["Si", 0.9725, 0.6449, 0.8604], ["Si", 0.862, 0.9255, 0.7072], ["Si", 0.9624, 0.1035, 0.5799], ["O", 0.7959, 0.8336, 0.7945], ["O", 0.868, 0.7069, 0.8727], ["O", 0.8698, 0.6597, 0.604], ["O", 0.1271, 0.3814, 0.5905], ["Si", 0.9652, 0.5415, 0.9391], ["Si", 0.5394, 0.6565, 0.5311], ["Si", 0.8324, 0.8591, 0.5152], ["O", 0.5117, 0.7668, 0.9534], ["Si", 0.6898, 0.5247, 0.5712], ["Si", 0.7576, 0.1835, 0.5422], ["O", 0.2961, 0.4903, 0.945], ["O", 0.1175, 0.0453, 0.4943], ["O", 0.6189, 0.475, 0.8586], ["O", 0.7205, 0.4656, 0.9466], ["O", 0.9038, 0.5181, 0.6576], ["O", 0.9185, 0.621, 0.7227], ["O", 0.9074, 0.4395, 0.4841], ["Si", 0.8001, 0.3819, 0.9285], ["O", 0.5015, 0.7753, 0.5406], ["Si", 0.0597, 0.3146, 0.5586], ["O", 0.0585, 0.5791, 0.6063], ["O", 0.7576, 0.883, 0.8646], ["O", 0.5059, 0.432, 0.7896], ["Si", 0.4472, 0.1247, 0.6526], ["O", 0.8786, 0.6245, 0.9569], ["Si", 0.3135, 0.1657, 0.9237], ["O", 0.5317, 0.813, 0.617], ["O", 0.6749, 0.1071, 0.5208], ["O", 0.4594, 0.6091, 0.8512], ["O", 0.2966, 0.4604, 0.5033], ["O", 0.6897, 0.7353, 0.9107], ["Si", 0.8131, 0.5898, 0.6377], ["Si", 0.4034, 0.3558, 0.7945], ["Si", 0.415, 0.4537, 0.524], ["O", 0.2307, 0.0237, 0.7776], ["O", 0.1683, 0.2579, 0.8281], ["O", 0.9442, 0.3728, 0.5573], ["Si", 0.0332, 0.8213, 0.6658], ["O", 0.0236, 0.763, 0.568], ["O", 0.4392, 0.4294, 0.8928], ["Si", 0.3571, 0.5546, 0.6385], ["Si", 0.4616, 0.6109, 0.7077], ["Si", 0.2573, 0.9079, 0.6657], ["Si", 0.7792, 0.9359, 0.8225], ["O", 0.5821, 0.6375, 0.4863], ["O", 0.3797, 0.6715, 0.6218], ["Si", 0.525, 0.1969, 0.8371], ["O", 0.0979, 0.477, 0.761], ["O", 0.7397, 0.1719, 0.7683], ["O", 0.2456, 0.5096, 0.6268], ["O", 0.4994, 0.0996, 0.865], ["O", 0.3082, 0.9548, 0.4836], ["O", 0.2423, 0.3764, 0.7099], ["O", 0.2543, 0.9894, 0.7024], ["O", 0.9136, 0.1125, 0.6232], ["Si", 0.8077, 0.6859, 0.7162], ["O", 0.5987, 0.7858, 0.7766], ["O", 0.6759, 0.0008, 0.809], ["O", 0.779, 0.4942, 0.5412], ["Si", 0.936, 0.0378, 0.7789], ["Si", 0.1686, 0.7354, 0.8309], ["O", 0.7443, 0.6573, 0.7561], ["O", 0.7189, 0.9138, 0.5031], ["Si", 0.3955, 0.7198, 0.8497], ["O", 0.0169, 0.9887, 0.5736], ["O", 0.6945, 0.6965, 0.834], ["O", 0.0905, 0.1891, 0.8937], ["O", 0.5992, 0.438, 0.5676], ["O", 0.5672, 0.1282, 0.6385], ["Si", 0.1559, 0.5044, 0.5938], ["O", 0.5204, 0.9879, 0.4989], ["Si", 0.2044, 0.3788, 0.8364], ["O", 0.8566, 0.9933, 0.7467], ["O", 0.9154, 0.1754, 0.6956], ["O", 0.6396, 0.6566, 0.9833], ["Si", 0.3228, 0.277, 0.712], ["O", 0.3446, 0.8877, 0.9522], ["Si", 0.1208, 0.415, 0.7208], ["O", 0.8116, 0.005, 0.6753], ["Si", 0.6053, 0.6814, 0.9384], ["O", 0.8455, 0.976, 0.9646], ["O", 0.2456, 0.3873, 0.8796], ["O", 0.0341, 0.2091, 0.9647], ["Si", 0.5108, 0.8645, 0.5744], ["Si", 0.8987, 0.4668, 0.5305], ["O", 0.6043, 0.9463, 0.5649], ["Si", 0.4756, 0.779, 0.7682], ["O", 0.5338, 0.5057, 0.7168], ["Si", 0.6896, 0.3708, 0.8512], ["O", 0.7448, 0.2053, 0.6558], ["O", 0.9266, 0.9151, 0.4922], ["O", 0.2942, 0.1619, 0.4964], ["O", 0.1587, 0.8313, 0.6696], ["O", 0.9958, 0.5615, 0.8947], ["Si", 0.282, 0.0629, 0.7389], ["O", 0.5283, 0.9436, 0.9169], ["O", 0.0844, 0.5029, 0.6902], ["O", 0.1329, 0.0493, 0.8411], ["Si", 0.9668, 0.873, 0.582], ["O", 0.2718, 0.6957, 0.8539], ["Si", 0.442, 0.8533, 0.9267], ["Si", 0.6478, 0.0859, 0.7762], ["O", 0.2149, 0.1084, 0.9483], ["Si", 0.0795, 0.5464, 0.7991], ["O", 0.7247, 0.5213, 0.6162], ["O", 0.6621, 0.1482, 0.997], ["O", 0.4155, 0.3752, 0.5622], ["O", 0.0274, 0.0158, 0.0019], ["Si", 0.9864, 0.5823, 0.6845], ["O", 0.1963, 0.5573, 0.5547], ["O", 0.9703, 0.1582, 0.7688], ["O", 0.1106, 0.3194, 0.5171], ["Si", 0.7522, 0.7554, 0.8705], ["O", 0.7738, 0.2854, 0.5166], ["O", 0.0634, 0.5772, 0.9688], ["Si", 0.7443, 0.2999, 0.7665], ["O", 0.3746, 0.1097, 0.6148], ["O", 0.2526, 0.1865, 0.7318], ["O", 0.8131, 0.7384, 0.5032], ["O", 0.2847, 0.1493, 0.8786], ["O", 0.1855, 0.8552, 0.8178], ["O", 0.2402, 0.9678, 0.6253], ["O", 0.8027, 0.8138, 0.7128], ["Si", 0.6293, 0.9899, 0.5213], ["O", 0.5145, 0.6968, 0.6791], ["O", 0.4062, 0.0695, 0.7493], ["O", 0.5567, 0.1585, 0.7947], ["O", 0.0481, 0.196, 0.5753], ["Si", 0.239, 0.0507, 0.5068], ["O", 0.0516, 0.309, 0.7231], ["O", 0.8561, 0.3236, 0.7466], ["O", 0.7861, 0.3726, 0.8817], ["Si", 0.5231, 0.0681, 0.9094], ["O", 0.5653, 0.3161, 0.6241], ["O", 0.5596, 0.2831, 0.9617], ["O", 0.4185, 0.3258, 0.7447], ["O", 0.4533, 0.4788, 0.626], ["O", 0.0367, 0.9612, 0.7817], ["O", 0.3641, 0.8382, 0.6653], ["O", 0.9673, 0.5876, 0.8178], ["O", 0.2723, 0.6797, 0.5026], ["O", 0.4203, 0.2668, 0.8264], ["O", 0.8515, 0.8724, 0.5618], ["O", 0.0178, 0.6959, 0.6678], ["O", 0.9981, 0.8296, 0.9646], ["O", 0.3997, 0.9239, 0.5789], ["O", 0.4166, 0.7835, 0.8097], ["O", 0.1176, 0.5542, 0.481], ["O", 0.6046, 0.0283, 0.7376], ["Si", 0.9787, 0.6459, 0.5787], ["Si", 0.4477, 0.7588, 0.6453], ["Si", 0.5063, 0.3987, 0.5954], ["O", 0.0309, 0.0146, 0.9291], ["O", 0.439, 0.6684, 0.7485], ["O", 0.9198, 0.4207, 0.9413], ["Si", 0.5376, 0.4072, 0.7447], ["Si", 0.2162, 0.5679, 0.5089], ["O", 0.3272, 0.2873, 0.936], ["O", 0.6136, 0.2686, 0.8577], ["O", 0.9705, 0.8645, 0.6287], ["O", 0.9622, 0.5753, 0.5403], ["O", 0.8666, 0.1193, 0.5496], ["Si", 0.4859, 0.9947, 0.7255], ["O", 0.4251, 0.7919, 0.8866], ["Si", 0.9703, 0.9538, 0.9651], ["O", 0.6427, 0.3403, 0.7405], ["O", 0.2496, 0.0402, 0.5539], ["O", 0.4578, 0.0223, 0.6811], ["Si", 0.5163, 0.5238, 0.8794]]}, "structure_after_r2scan": {"lattice_angstrom": [[12.697, 0.0, 0.0], [0.0, 12.697, 0.0], [0.0, 0.0, 34.638]], "sites_fractional": [["Ga", 0.9936, 0.9999, 0.4613], ["In", 0.2082, 0.2961, 0.4756], ["Ga", 0.9934, 0.5129, 0.4497], ["In", 0.2614, 0.7941, 0.4578], ["Ga", 0.3948, 0.06, 0.4675], ["In", 0.789, 0.3097, 0.4575], ["Ga", 0.5132, 0.5224, 0.4519], ["In", 0.6982, 0.7392, 0.4551], ["Sb", 0.1064, 0.3765, 0.41], ["Sb", 0.3556, 0.1744, 0.4083], ["Sb", 0.1076, 0.8836, 0.411], ["Sb", 0.3831, 0.6455, 0.4111], ["Sb", 0.6281, 0.3895, 0.41], ["Sb", 0.881, 0.1349, 0.4173], ["Sb", 0.5866, 0.8873, 0.413], ["Sb", 0.8752, 0.6488, 0.4128], ["Ga", 0.9961, 0.2427, 0.366], ["In", 0.2545, 0.0076, 0.3678], ["Ga", 0.0012, 0.7535, 0.365], ["In", 0.253, 0.5042, 0.3684], ["Ga", 0.508, 0.2544, 0.366], ["In", 0.7448, 0.9957, 0.3707], ["Ga", 0.507, 0.7546, 0.3639], ["In", 0.7614, 0.5122, 0.3649], ["Sb", 0.1164, 0.125, 0.3208], ["Sb", 0.3836, 0.375, 0.3208], ["Sb", 0.1164, 0.625, 0.3208], ["Sb", 0.3836, 0.875, 0.3208], ["Sb", 0.6164, 0.125, 0.3208], ["Sb", 0.8836, 0.375, 0.3208], ["Sb", 0.6164, 0.625, 0.3208], ["Sb", 0.8836, 0.875, 0.3208], ["Ga", 0.0, 0.0, 0.2749], ["In", 0.25, 0.25, 0.2749], ["Ga", 0.0, 0.5, 0.2749], ["In", 0.25, 0.75, 0.2749], ["Ga", 0.5, 0.0, 0.2749], ["In", 0.75, 0.25, 0.2749], ["Ga", 0.5, 0.5, 0.2749], ["In", 0.75, 0.75, 0.2749], ["Sb", 0.1164, 0.375, 0.2291], ["Sb", 0.3836, 0.125, 0.2291], ["Sb", 0.1164, 0.875, 0.2291], ["Sb", 0.3836, 0.625, 0.2291], ["Sb", 0.6164, 0.375, 0.2291], ["Sb", 0.8836, 0.125, 0.2291], ["Sb", 0.6164, 0.875, 0.2291], ["Sb", 0.8836, 0.625, 0.2291], ["Ga", 0.0, 0.25, 0.1833], ["In", 0.25, 0.0, 0.1833], ["Ga", 0.0, 0.75, 0.1833], ["In", 0.25, 0.5, 0.1833], ["Ga", 0.5, 0.25, 0.1833], ["In", 0.75, 0.0, 0.1833], ["Ga", 0.5, 0.75, 0.1833], ["In", 0.75, 0.5, 0.1833], ["Sb", 0.1164, 0.125, 0.1375], ["Sb", 0.3836, 0.375, 0.1375], ["Sb", 0.1164, 0.625, 0.1375], ["Sb", 0.3836, 0.875, 0.1375], ["Sb", 0.6164, 0.125, 0.1375], ["Sb", 0.8836, 0.375, 0.1375], ["Sb", 0.6164, 0.625, 0.1375], ["Sb", 0.8836, 0.875, 0.1375], ["Ga", 0.0169, 0.9849, 0.094], ["In", 0.2518, 0.25, 0.0889], ["Ga", 0.0073, 0.4898, 0.0911], ["In", 0.2556, 0.7479, 0.0913], ["Ga", 0.492, 0.0046, 0.092], ["In", 0.7393, 0.2652, 0.094], ["Ga", 0.493, 0.5031, 0.0915], ["In", 0.7499, 0.7519, 0.0925], ["Sb", 0.1002, 0.3515, 0.0407], ["Sb", 0.3786, 0.1161, 0.0404], ["Sb", 0.1112, 0.8519, 0.0455], ["Sb", 0.3629, 0.6079, 0.0403], ["Sb", 0.6213, 0.396, 0.0461], ["Sb", 0.8728, 0.1124, 0.0615], ["Sb", 0.6102, 0.8767, 0.0474], ["Sb", 0.8849, 0.622, 0.0482], ["Ga", 0.994, 0.1639, 0.0063], ["In", 0.2433, 0.9697, 0.995], ["Ga", 0.9655, 0.7012, 0.9846], ["In", 0.1936, 0.5002, 0.9905], ["Ga", 0.5286, 0.2382, 0.0112], ["In", 0.7465, 0.0096, 0.0084], ["Ga", 0.5092, 0.7295, 0.0092], ["In", 0.7388, 0.5385, 0.9947], ["Si", 0.8063, 0.1238, 0.6603], ["O", 0.6939, 0.2472, 0.5853], ["O", 0.739, 0.6549, 0.6734], ["O", 0.0442, 0.725, 0.8531], ["O", 0.2715, 0.4134, 0.7989], ["Si", 0.1335, 0.968, 0.7962], ["Si", 0.62, 0.2313, 0.6221], ["O", 0.7148, 0.3705, 0.804], ["O", 0.6162, 0.6435, 0.5592], ["O", 0.4017, 0.1095, 0.9322], ["Si", 0.9211, 0.2475, 0.7282], ["O", 0.8678, 0.0228, 0.8177], ["O", 0.4368, 0.8881, 0.7365], ["O", 0.4277, 0.5769, 0.5349], ["O", 0.3704, 0.2283, 0.6742], ["O", 0.4749, 0.4212, 0.4878], ["O", 0.1214, 0.646, 0.7891], ["Si", 0.0666, 0.1241, 0.9287], ["Si", 0.6903, 0.7486, 0.788], ["O", 0.9563, 0.8961, 0.699], ["Si", 0.2852, 0.0048, 0.5886], ["O", 0.6143, 0.1143, 0.9195], ["O", 0.7544, 0.2628, 0.9395], ["Si", 0.3114, 0.4066, 0.9113], ["O", 0.3346, 0.576, 0.6853], ["Si", 0.6455, 0.204, 0.9513], ["Si", 0.1569, 0.16, 0.8532], ["O", 0.5288, 0.5931, 0.9148], ["O", 0.0953, 0.4659, 0.8305], ["Si", 0.9497, 0.6399, 0.8571], ["Si", 0.8353, 0.9293, 0.7065], ["Si", 0.9286, 0.1152, 0.5791], ["O", 0.7802, 0.8396, 0.7925], ["O", 0.8447, 0.7006, 0.8692], ["O", 0.8487, 0.6722, 0.6028], ["O", 0.1064, 0.3917, 0.5872], ["Si", 0.9493, 0.5393, 0.9361], ["Si", 0.5233, 0.6599, 0.5275], ["Si", 0.8079, 0.8835, 0.5152], ["O", 0.4925, 0.7715, 0.9508], ["Si", 0.6698, 0.5317, 0.5696], ["Si", 0.7287, 0.2031, 0.5429], ["O", 0.2776, 0.4956, 0.9408], ["O", 0.0968, 0.0628, 0.4902], ["O", 0.5989, 0.4831, 0.8544], ["O", 0.7024, 0.4662, 0.9438], ["O", 0.8869, 0.528, 0.6553], ["O", 0.8982, 0.6298, 0.721], ["O", 0.8842, 0.4496, 0.4804], ["Si", 0.7809, 0.3827, 0.9251], ["O", 0.479, 0.7779, 0.5349], ["Si", 0.0386, 0.3204, 0.557], ["O", 0.0362, 0.5904, 0.6007], ["O", 0.7507, 0.8873, 0.8632], ["O", 0.4838, 0.4398, 0.7858], ["Si", 0.4225, 0.1263, 0.6481], ["O", 0.8644, 0.6246, 0.9534], ["Si", 0.2945, 0.17, 0.9211], ["O", 0.5036, 0.817, 0.6115], ["O", 0.6288, 0.1318, 0.5309], ["O", 0.4384, 0.6137, 0.8476], ["O", 0.2799, 0.4593, 0.5021], ["O", 0.6709, 0.7432, 0.9089], ["Si", 0.7944, 0.5988, 0.636], ["Si", 0.3829, 0.3624, 0.7911], ["Si", 0.3991, 0.456, 0.5224], ["O", 0.2237, 0.9988, 0.7661], ["O", 0.1531, 0.2597, 0.8239], ["O", 0.9285, 0.3859, 0.5516], ["Si", 0.0153, 0.8295, 0.6657], ["O", 0.9977, 0.7766, 0.5645], ["O", 0.4216, 0.4342, 0.8891], ["Si", 0.3282, 0.5646, 0.638], ["Si", 0.441, 0.6204, 0.7052], ["Si", 0.2372, 0.9108, 0.6624], ["Si", 0.7694, 0.9415, 0.8213], ["O", 0.571, 0.6375, 0.4839], ["O", 0.3481, 0.681, 0.6203], ["Si", 0.5053, 0.2027, 0.8346], ["O", 0.0663, 0.4629, 0.7592], ["O", 0.7208, 0.1818, 0.7664], ["O", 0.2161, 0.5184, 0.6275], ["O", 0.4796, 0.1062, 0.8625], ["O", 0.286, 0.9603, 0.4846], ["O", 0.2178, 0.3778, 0.7063], ["O", 0.2478, 0.0131, 0.6909], ["O", 0.8714, 0.114, 0.6211], ["Si", 0.7851, 0.6907, 0.7154], ["O", 0.5826, 0.7989, 0.7728], ["O", 0.6673, 0.0099, 0.8087], ["O", 0.7556, 0.4986, 0.5386], ["Si", 0.9193, 0.0472, 0.7753], ["Si", 0.1428, 0.7305, 0.8238], ["O", 0.723, 0.662, 0.7555], ["O", 0.7111, 0.9613, 0.502], ["Si", 0.3725, 0.7231, 0.8464], ["O", 0.991, 0.0047, 0.5719], ["O", 0.6699, 0.7095, 0.8323], ["O", 0.0692, 0.1769, 0.8861], ["O", 0.577, 0.447, 0.5677], ["O", 0.5263, 0.1448, 0.6222], ["Si", 0.135, 0.5143, 0.5915], ["O", 0.506, 0.0055, 0.4922], ["Si", 0.1863, 0.3806, 0.8333], ["O", 0.8343, 0.0012, 0.7451], ["O", 0.8793, 0.1786, 0.6928], ["O", 0.623, 0.659, 0.9802], ["Si", 0.3006, 0.2802, 0.709], ["O", 0.3221, 0.8909, 0.9505], ["Si", 0.0956, 0.4151, 0.7171], ["O", 0.7806, 0.0033, 0.6741], ["Si", 0.5862, 0.6872, 0.9364], ["O", 0.8436, 0.9647, 0.9652], ["O", 0.2298, 0.3896, 0.8759], ["O", 0.0077, 0.2054, 0.9568], ["Si", 0.4851, 0.867, 0.5687], ["Si", 0.8762, 0.4789, 0.5266], ["O", 0.5795, 0.9469, 0.56], ["Si", 0.4585, 0.7908, 0.7661], ["O", 0.5118, 0.5139, 0.7135], ["Si", 0.6698, 0.3789, 0.848], ["O", 0.7001, 0.1962, 0.6568], ["O", 0.9125, 0.9193, 0.4922], ["O", 0.2871, 0.1561, 0.496], ["O", 0.1388, 0.8415, 0.6758], ["O", 0.9781, 0.5596, 0.8914], ["Si", 0.2696, 0.068, 0.7323], ["O", 0.5008, 0.9433, 0.9107], ["O", 0.0652, 0.5129, 0.6896], ["O", 0.1379, 0.0503, 0.8313], ["Si", 0.9458, 0.8869, 0.5807], ["O", 0.2492, 0.6945, 0.845], ["Si", 0.4172, 0.8538, 0.9245], ["Si", 0.6337, 0.0919, 0.7757], ["O", 0.1945, 0.114, 0.9436], ["Si", 0.0524, 0.5393, 0.7959], ["O", 0.7085, 0.5287, 0.6142], ["O", 0.6557, 0.145, 0.9936], ["O", 0.3971, 0.381, 0.5616], ["O", 0.0337, 0.0196, 0.9958], ["Si", 0.9674, 0.5916, 0.6832], ["O", 0.1897, 0.5647, 0.5543], ["O", 0.9473, 0.1687, 0.7644], ["O", 0.0975, 0.3008, 0.5174], ["Si", 0.7341, 0.7604, 0.869], ["O", 0.7459, 0.2945, 0.5127], ["O", 0.0491, 0.5722, 0.9649], ["Si", 0.7228, 0.3094, 0.7634], ["O", 0.3344, 0.0958, 0.6167], ["O", 0.2323, 0.191, 0.7309], ["O", 0.7722, 0.7652, 0.5057], ["O", 0.2697, 0.1561, 0.8753], ["O", 0.1552, 0.8493, 0.8089], ["O", 0.2101, 0.9417, 0.6184], ["O", 0.776, 0.8183, 0.7125], ["Si", 0.6053, 0.0112, 0.5203], ["O", 0.4937, 0.7017, 0.6747], ["O", 0.393, 0.0836, 0.7423], ["O", 0.5379, 0.1601, 0.7928], ["O", 0.0113, 0.2107, 0.5787], ["Si", 0.2129, 0.0525, 0.5066], ["O", 0.0239, 0.3107, 0.7133], ["O", 0.8328, 0.3339, 0.742], ["O", 0.7669, 0.3795, 0.8778], ["Si", 0.5013, 0.069, 0.9066], ["O", 0.5443, 0.3349, 0.6268], ["O", 0.5453, 0.2786, 0.9599], ["O", 0.397, 0.3329, 0.7407], ["O", 0.4252, 0.4914, 0.6245], ["O", 0.0241, 0.9771, 0.7736], ["O", 0.3475, 0.8475, 0.6637], ["O", 0.9409, 0.5796, 0.8149], ["O", 0.2524, 0.6773, 0.4971], ["O", 0.4013, 0.2718, 0.8221], ["O", 0.8282, 0.8906, 0.5624], ["O", 0.0005, 0.7038, 0.6656], ["O", 0.0004, 0.8251, 0.9623], ["O", 0.3745, 0.9293, 0.5708], ["O", 0.4011, 0.7921, 0.8079], ["O", 0.0947, 0.5412, 0.4851], ["O", 0.5935, 0.0314, 0.7373], ["Si", 0.9538, 0.6593, 0.5752], ["Si", 0.4246, 0.7648, 0.6419], ["Si", 0.4837, 0.4103, 0.5958], ["O", 0.0176, 0.007, 0.9238], ["O", 0.4233, 0.6807, 0.7456], ["O", 0.9013, 0.4195, 0.9375], ["Si", 0.5158, 0.4149, 0.7412], ["Si", 0.2001, 0.5674, 0.5077], ["O", 0.3108, 0.2918, 0.9327], ["O", 0.5939, 0.2765, 0.8539], ["O", 0.9633, 0.876, 0.627], ["O", 0.9319, 0.5919, 0.5364], ["O", 0.8357, 0.1325, 0.5476], ["Si", 0.4759, 0.0041, 0.7224], ["O", 0.3919, 0.7896, 0.8853], ["Si", 0.9688, 0.9492, 0.9627], ["O", 0.6206, 0.3475, 0.737], ["O", 0.2146, 0.0447, 0.5535], ["O", 0.4632, 0.0322, 0.6769], ["Si", 0.497, 0.5304, 0.8763]]}, "definitions": "The barrier for holes is the channel's valence edge less the insulator's, and that for electrons is the insulator's conduction edge less the channel's. By our own rule, the glass's valence edge passes over one filled level for every 20 anions, which in oxides usually puts it 0.2 to 0.7 eV under the highest, and with nitrogen can put it further. Its conduction edge passes over up to as many empty levels that are spread over fewer than ten atoms.", "notes_on_the_results": {"caveats": ["The channel has next to no gap in this calculation, and any that the real one has would lower the barrier for electrons."]}, "run_times": ["r²SCAN and HSE06 on the channel's crystal in our DFT code (8 atoms): 296 s on 16 vCPUs (Intel Xeon).", "melt, quench and vibrations of the glass with PET-MAD, 6 runs (117 atoms): 2,438 to 2,602 s each on 4 vCPUs (AMD EPYC).", "r²SCAN relaxation of the glass in our DFT code, 6 runs (117 atoms): 114 to 294 s each on 16 vCPUs (AMD EPYC, Intel Xeon).", "levels of the glass in our DFT code, once with HSE06 and twice with dielectric-dependent PBE0, 6 runs (117 atoms): 205 to 374 s each on 16 vCPUs (AMD EPYC, Intel Xeon).", "melt and quench of the insulator on the channel with PET-MAD, 10 runs (289 atoms): 1,551 to 2,124 s each on 16 vCPUs (AMD EPYC).", "r²SCAN relaxation of the stack in our DFT code, 10 runs (289 atoms): 316 to 804 s each on 16 vCPUs (AMD EPYC, Intel Xeon)."]}